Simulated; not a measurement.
{"formula": "Zr3Cr2Ga6", "space_group": "Pmmn", "property": "surface energy and work function", "of": {"face": "(0 1 0)", "terminations": ["ZrGa4, with Ga at 1.69 Å beneath it as cut", "Ga, with Zr at 0.24 Å beneath it as cut"]}, "method": {"name": "r²SCAN on a slab", "program": "dft", "known_error": "In our r²SCAN tests on four faces of Fe and Ni, work functions were 0.25 to 1.0 eV too low, and Fe's mean surface energy matched measurement; other magnets' are untested."}, "notes": ["The slab was started in the crystal's magnetic order, and no other was tried at the face.", "The surface stress is rough: in our test on one face of a metal, it went from 0.8 to 1.9 N/m with the mesh and the thickness.", "The moments are sizes, for each element's outermost atoms, however deep those lie. Each is within a sphere whose radius is about 0.4 of its atom's shortest bond, so a change in that bond at the face changes the value by that alone.", "The cut breaks 16.4 Zr–Ga (2.74 to 3.09 Å), 9.4 Cr–Ga (2.67 to 2.78 Å), 7.0 Ga–Ga (2.59 to 3.26 Å), 4.7 Zr–Cr (3.19 Å) and 4.7 Zr–Zr (3.47 Å) bonds per nm², for the two new faces together.", "The slab's two sides differ, so its energy and stress are their means, and any pair of numbers is in the order of the terminations.", "The slab is bare and stoichiometric. A learned potential (PET-OMat) chose its cut and starting positions, from which r²SCAN relaxed it, with its middle held. A reconstruction may have been missed, and no other thickness was tried.", "The remaining notes are on the crystal's structure and ground state.", "r²SCAN puts the magnetic metals Cr, Fe and Co too low in energy beside many of their compounds, so one that has been made can seem unstable, most of all where that element is among its competing phases.", "r²SCAN can give a metal moments that are too large, or that the real one lacks, and can choose the wrong order."], "values": {"mean_surface_energy_J_per_m2": 1.61, "work_function_eV": [4.34, 4.33], "mean_tensile_surface_stress_averaged_over_directions_N_per_m": 2.1, "outer_atoms_move_out_from_slab_middle_A": [{"Zr": -0.06, "Ga": {"least": -0.13, "greatest": 0.14}}, {"Ga": 0.1}], "moment_within_spheres_of_topmost_atoms_μB": [{"Cr": 2.99}, {"Cr": 3.43}], "their_moment_within_spheres_in_the_crystal_μB": [{"Cr": 3.09}, {"Cr": 3.09}]}, "structure": {"origin_choice": 2, "cell": {"a": 5.439, "b": 8.832, "c": 7.841}, "sites": [["Zr", "2a", 0.25, 0.25, 0.2369], ["Zr", "4e", 0.25, 0.5313, 0.6397], ["Cr", "4c", 0, 0, 0], ["Ga", "2a", 0.25, 0.25, 0.8739], ["Ga", "2b", 0.25, 0.75, 0.9165], ["Ga", "4e", 0.25, 0.5588, 0.2716], ["Ga", "4f", 0.0086, 0.25, 0.5538]], "relaxed_in": "r²SCAN", "starting_structure": "a calculated one from the Materials Project", "slab": {"atoms": 44, "thickness_A": 17.7, "surface_cell": {"a": 5.44, "b": 7.84, "gamma": 90.0}}}, "ground_state": {"method": "r²SCAN", "program": "dft", "energy_above_hull_meV_per_atom": 27, "magnetic_order": "antiferromagnetic"}, "run_times": {"this_property": ["The learned potential PET-OMat, first guess at the structure, which DFT may not use (22 atoms): 9 s on 4 vCPUs (Intel Xeon).", "The learned potential PET-OMat, screening and relaxations of candidate slabs, 3 runs (at most 96 atoms): from 86 s (1 face) to 3.7 min (12 faces) on 16 vCPUs (AMD EPYC), summing to 6.9 min.", "r²SCAN relaxation in a fixed cell, 4 runs (spin-polarised, cell with vacuum, 6 steps): from 2.1 min (44 atoms, 35 k-points) to 12 min (88 atoms, 14 k-points) on 16 vCPUs (Intel Xeon), summing to 30 min.", "r²SCAN single point, 8 runs (spin-polarised): from 67 s (22 atoms, 630 k-points) to 7.0 min (44 atoms, 70 k-points, cell with vacuum) on 16 vCPUs, summing to 28 min.", "Together these used 17 vCPU-hours.", "These runs were for 4 cuts of its faces together."]}}